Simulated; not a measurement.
{"formula": "Pt3B2", "space_group": "R-3c", "property": "electric field gradients and quadrupole couplings", "method": {"name": "r²SCAN", "program": "dft", "known_error": "These runs use's own PAW data, which differ from the ground state's."}, "notes": ["The gradients are for atoms at rest. Vzz is the tensor's principal value of largest size. A coupling is the size of eQVzz/h, for the isotope's tabulated quadrupole moment Q (Stone, IAEA, INDC(NDS)-0833, 2021).", "Spin–orbit coupling is left out, which can move the gradients at and beside Pt. In our tests it moved some heavy elements' by next to nothing, and Bi's in Bi₂Se₃ by over half.", "We haven't compared a gradient at Pt with measurement, so the known error doesn't cover it."], "caution": "Some of these results are doubtful; see the notes after them.", "structure": {"cell": {"a": 5.91, "c": 12.185}, "sites": [["Pt", "18e", 0.3245, 0, 0.25], ["B", "12c", 0, 0, 0.1509]], "relaxed_in": "r²SCAN", "starting_structure": "a calculated one from the Alexandria database"}, "values": {"sites": {"Pt": {"Vzz_1e21_V_per_m2": -15.0, "asymmetry": 0.09, "Vzz_axis": "at 58° to its shortest bond (to B)"}, "B": {"Vzz_1e21_V_per_m2": 1.12, "asymmetry": 0.0, "isotope": "11B", "quadrupole_coupling_size_MHz": 1.1, "highest_NQR_line_MHz": 0.548}}}, "ground_state": {"method": "r²SCAN", "program": "dft", "energy_above_hull_meV_per_atom": 10, "magnetic_order": "none"}, "notes_on_the_results": {"notes": ["Among the atoms of Pt, Vzz lies along 3 different directions.", "By Löwdin's projections in the DFT code, Pt's d orbitals hold 8.80 electrons, and dxy + dx²−y² − (dxz + dyz)/2 − dz² is −0.03, with z along the axis of Vzz. These counts move charge from anions to cations, so they compare only between sites with like neighbours, and to about 0.03 electron. A positive imbalance makes Vzz more positive, but uneven p orbitals, which aren't counted, often outweigh it.", "The gradient at Pt is what is left of large parts that cancel.", "At B, a coarser mesh of k-points may change the gradient by up to a quarter, or by 0.04 × 10²¹ V/m² where it is small."]}, "run_times": {"this_property": ["r²SCAN single point with electric field gradients (10 atoms, 3,872 k-points): 67 s on 4 vCPUs (Intel Xeon).", "r²SCAN single point with electric field gradients on a coarser k-mesh as a check (10 atoms, 12×12×12 k-mesh): 60 s on 4 vCPUs (Intel Xeon).", "r²SCAN single point (10 atoms, 784 k-points): 17 s on 4 vCPUs (AMD EPYC).", "Together these used 9.6 vCPU-minutes."]}}